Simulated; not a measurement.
{"formula": "CdTe", "space_group": "P6_3mc", "property": "Pockels effect", "method": {"name": "r²SCAN perturbation theory for χ⁽²⁾, the Raman tensors and the Born charges, and r²SCAN+rVV10 finite displacements for the vibrations at Γ, in a clamped cell at 0 K and at low optical frequency", "program": "The DFT code, with our own scripts for combining those by Veithen, Gonze and Ghosez's formula", "known_error": "In our tests on three crystals whose gaps in r²SCAN are under 1.5 eV, CdSe's r was 0.9 times the measured one, GaAs's 1.4 times, and CuCl's had the wrong sign."}, "notes": ["r is in Voigt's notation, with x along a and z along c. Symmetry gives the entries that aren't listed, and all change sign in the inverted crystal.", "Each largest value is over all polarisations of the light and directions of the field. The field's sense, which isn't given, is the one that makes r positive, and its parts' signs follow that.", "A field E changes the refractive index n by −n³rE/2.", "The values leave out spin–orbit coupling.", "The remaining notes are on the crystal's structure and ground state.", "The gap in r²SCAN+rVV10 is typically 20 to 30% too narrow, by our tests.", "With spin–orbit coupling a gap in r²SCAN+rVV10 is usually too narrow, so it needn't be nearer the real one than the gap without."], "caution": "Some of these results are doubtful; see the notes after them.", "structure": {"cell": {"a": 4.605, "c": 7.55}, "sites": [["Cd", "2b", "1/3", "2/3", 0], ["Te", "2b", "1/3", "2/3", 0.3742]], "relaxed_in": "r²SCAN+rVV10", "starting_structure": "a calculated one from the Materials Project"}, "values": {"largest_r_pm_per_V": 6.1, "largest_n3r_pm_per_V": 122, "largest_n3r_over_the_permittivity_along_the_field_pm_per_V": 11.7, "of_the_largest_r": {"light_polarised": "along c", "field": "along c", "electrons_part_pm_per_V": 5.24, "ions_part_pm_per_V": 0.87, "clamped_permittivity_along_the_field": 10.4, "vibrations_that_give_most": [{"frequency_cm-1": 140, "part_pm_per_V": 0.87, "kinetic_energy": "53% on Cd and 47% on Te"}]}, "r_pm_per_V": {"r33": -6.1, "r13": 2.82, "r51": 2.63}, "electrons_parts_pm_per_V": {"r33": -5.24, "r13": 2.21, "r51": 2.17}, "ions_parts_pm_per_V": {"r33": -0.87, "r13": 0.61, "r51": 0.46}, "refractive_indices_for_light_polarised": {"across c": 2.689, "along c": 2.711}}, "measured": ["Measured on CdTe (F-43m): refractive index 2.67 (at 2000 nm).", "Measured on CdTe (F-43m): refractive index 2.6 (approximate).", "Measured on CdTe (F-43m): refractive index 2.8 (at 1060 nm, 298 K).", "Measured on CdTe (phase not stated): refractive index 2.84 (visible light, region of no absorption).", "Measured on CdTe (F-43m): refractive index 2.7 (at 3000 nm).", "Measured on CdTe (F-43m): refractive index 2.84 (single crystal, infrared)."], "ground_state": {"method": "r²SCAN+rVV10", "program": "dft", "energy_above_hull_meV_per_atom": 0, "magnetic_order": "none"}, "notes_on_the_results": {"notes": ["The electrons' response keeps r²SCAN's own gap, which is about 1.3 eV on its k-mesh, though a mesh can miss the band edges. The cell is clamped, as above its acoustic resonances, so the part that a piezoelectric strain adds is left out.", "The product n³r is largest for about the same light and field as r.", "The ratio of n³r to the clamped permittivity along the field is largest for about the same light and field as r.", "The k-points, the basis and the real-space grids leave an error of up to about 17% of the largest entry of χ⁽²⁾ or of the Raman tensors. That is the program's own bound, whose part from the k-points was 2 to 25 times the true error in our tests."]}, "run_times": {"this_property": ["r²SCAN DFPT Raman tensors and χ⁽²⁾ with their ground state, 2 runs (4 atoms, 1,568-point k-mesh for the field's response in a reduced basis): 2.0 min (75 k-points) and 2.0 min (196 k-points) on one H100 GPU.", "r²SCAN+rVV10 finite-difference Γ-point phonons with their ground state (4 atoms, 196 k-points): 22 s on 16 vCPUs (AMD EPYC).", "r²SCAN DFPT permittivity and Born charges with their ground state (4 atoms, 196 k-points, 1,568-point k-mesh for the field's response in a reduced basis): 4.1 min on 4 vCPUs (AMD EPYC).", "Together these used 22 vCPU-minutes and 4.0 min of an H100."]}}